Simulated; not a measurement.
{"formula": "NiAu6", "space_group": "C2/m", "property": "orbital make-up of the electronic states", "method": {"name": "r²SCAN, with Löwdin's projections of the states", "program": "our DFT code", "known_error": "In our tests on 61 crystals, our DFT code and VASP agreed within 0.05 eV on a centre and 1 point on a share nine times in ten, but another choice of orbitals often changes a share by 10 to 60% of itself, and typically moves a centre by 0.1 eV, or by 0.3 for an early metal's d and 0.7 for a metal's p."}, "notes": ["Our DFT code projects the states on free atoms' orbitals, made orthogonal by Löwdin's method, and our own script averages over energy, so counts and shares are approximate.", "A shell's centre is the mean energy of the middle 80% of its filled states, over all its element's atoms, and its marks are the means around their 10% and 90% points. Its count includes its share of the bonds, so a formally empty shell has one too.", "Energies are from the Fermi level, and states are counted down to −12 eV. A shell may have gaps between its marks, so its centre is a mean and needn't be a level. Weight in a distant band can pull a mark far out, and the centre too.", "Densities of states are of both spins, and are converged to about 5%, except beside narrow peaks and in dips. Those at the Fermi level are averaged over about 0.1 eV, so beside a steep edge they take in its tail.", "The rest of the states lies in shells that aren't named, such as most elements' outer s, or in no orbital, as between the atoms. Most metals' empty p shells aren't projected on, so their neighbours' counts and shares take in part of that weight.", "These states are calculated without spin–orbit coupling, which would split Au 5d.", "The remaining notes are on the crystal's structure and ground state.", "r²SCAN can give a metal moments that are too large, or that the real one lacks, and can choose the wrong order."], "caution": "The crystal's structure or ground state is in some doubt; see the notes after the results.", "structure": {"cell": {"a": 7.5, "b": 4.848, "c": 7.425, "beta": 119.41}, "sites": [["Ni", "2a", 0, 0, 0], ["Au", "4i", 0.1368, 0, 0.4163], ["Au", "4i", 0.29, 0, 0.863], ["Au", "4i", 0.421, 0, 0.2805]], "relaxed_in": "r²SCAN", "starting_structure": "a calculated one from the Alexandria database"}, "values": {"filled_shells": {"Ni 3d": {"electrons_per_atom": 8.9, "centre_eV": -1.19, "lower_mark_eV": -3.0, "upper_mark_eV": -0.4}, "Au 5d": {"electrons_per_atom": 9.7, "centre_eV": -4.36, "lower_mark_eV": -6.4, "upper_mark_eV": -2.3}}, "states_at_the_fermi_level_per_eV_per_atom": 0.45, "mean_states_per_eV_per_atom_in_ranges_from_the_fermi_level": {"−1.5 to 0 eV": 0.96, "−0.3 to 0 eV": 0.5, "0 to 0.3 eV": 0.38, "0 to 1.5 eV": 0.32}, "shares_at_the_fermi_level_percent": {"Ni 3d": 47, "Au 5d": 18, "the rest": 35}, "states_at_the_fermi_level_per_eV_per_atom_of_its_element": {"Ni 3d": 1.48, "Au 5d": 0.094}}, "ground_state": {"method": "r²SCAN", "program": "our DFT code", "energy_above_hull_meV_per_atom": 78, "magnetic_order": "antiferromagnetic"}, "notes_on_the_results": {"notes": ["Within 1.5 eV of the Fermi level the density of states, per eV and atom and averaged over about 0.1 eV, is highest (1.48) at −0.95 eV. It stays above half of that from −1.68 to −0.63 eV, which reaches beyond those 1.5 eV. Within 1.5 eV of the Fermi level it is lowest (0.26) at the upper end of that range.", "The remaining notes are on the crystal's structure and ground state.", "The crystal's relaxation began in space group R-3m with 7 atoms in the primitive cell, and didn't keep that symmetry.", "Against the structure on which the magnetic orders were first compared, the lowest one's relaxation strains the crystal by up to 12.2% and shifts atoms by up to 0.05 Å."]}, "run_times": {"this_property": ["Our DFT code, r²SCAN single point with density of states, 2 runs (14 atoms, 288 k-points, 1,400-point k-mesh for the density of states, spin-polarised): 2.2 to 2.5 min each on 16 vCPUs (AMD EPYC)."]}}